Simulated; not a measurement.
{"formula": "KCO2N3", "space_group": "P2_1/c", "property": "band gap", "method": {"name": "HSE06, without phonons or spin–orbit coupling, but for the values that name the coupling", "program": "dft", "known_error": "In our tests on crystals other than halides to which it gave 4 to 6 eV, HSE06 missed 14 measured band gaps by 0.4 eV on average, nearly always too narrow, and 28 edges of absorption by as much, either way."}, "values": {"band_gap_eV": 4.72, "gap_type": "direct", "valence_top_at": "Γ", "conduction_bottom_at": "Γ", "least_direct_gap_eV": 4.72, "band_gap_with_spin_orbit_eV": 4.72}, "structure": {"cell": {"a": 6.862, "b": 7.439, "c": 8.533, "beta": 108.72}, "sites": [["K", "4e", 0.1488, 0.1026, 0.3563], ["C", "4e", 0.4353, 0.0607, 0.7923], ["O", "4e", 0.1099, 0.7212, 0.4745], ["O", "4e", 0.4226, 0.6969, 0.0013], ["N", "4e", 0.2586, 0.045, 0.7265], ["N", "4e", 0.2985, 0.7014, 0.5361], ["N", "4e", 0.3635, 0.5647, 0.6429]], "relaxed_in": "r²SCAN", "starting_structure": "a calculated one from the Materials Project"}, "ground_state": {"method": "r²SCAN", "program": "dft", "energy_above_hull_meV_per_atom": 666, "band_gap_eV": 3.72, "magnetic_order": "none"}, "notes_on_the_results": {"notes": ["Spin–orbit coupling doesn't change the gap in r²SCAN on this structure, and so is taken not to change HSE06's."]}, "run_times": {"this_property": ["HSE06 single point with band energies (28 atoms, 18 k-points, bands at 6 k-points): 31 s on 16 vCPUs (AMD EPYC).", "r²SCAN+SOC single point with band energies (28 atoms, 24 k-points, with a search for the band edges over many further k-points): 16 s on 16 vCPUs (AMD EPYC).", "Together these used 13 vCPU-minutes.", "Of these, the runs added for a study of the band edges with spin–orbit coupling (methods run: r²SCAN+SOC) used 4.3 vCPU-minutes.", "A calculation may also rest on runs that weren't added for it."]}}